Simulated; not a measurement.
{"formula": "Y6NiRh5", "space_group": "Cmmm", "property": "electric field gradients and quadrupole couplings", "method": {"name": "r²SCAN", "program": "our DFT code", "known_error": "In our tests on 74 crystals, 83 quadrupole couplings of various elements lay typically 10% from the measured ones, and within 25% four times in five, though small ones can be far off."}, "notes": ["The gradients are for atoms at rest. Vzz is the tensor's principal value of largest size. A coupling is the size of eQVzz/h, for the isotope's tabulated quadrupole moment Q (Stone, IAEA, INDC(NDS)-0833, 2021). A site's number counts its element's sites in the structure's order.", "The gradient at Ni is less sure than the known error says. In our repeats of gradients over 0.3 × 10²¹ V/m² that passed our other checks, our DFT code's and VASP's sizes differed by over a quarter at 17 of 48 sites of Ni and 12 of 44 of Ir, against 4% of all others."], "caution": "Some of these results are doubtful; see the notes after them.", "structure": {"cell": {"a": 4.823, "b": 14.481, "c": 6.811}, "sites": [["Y", "4k", 0, 0, 0.2487], ["Y", "8n", 0, 0.3339, 0.2491], ["Ni", "2b", 0.5, 0, 0], ["Rh", "2c", 0.5, 0, 0.5], ["Rh", "4i", 0, 0.1665, 0], ["Rh", "4j", 0, 0.1671, 0.5]], "relaxed_in": "r²SCAN", "starting_structure": "a calculated one from the Alexandria database"}, "values": {"sites": {"Y1": {"Vzz_1e21_V_per_m2": 1.42, "asymmetry": 0.8}, "Y2": {"Vzz_1e21_V_per_m2": 0.9, "asymmetry": 0.86}, "Ni": {"Vzz_1e21_V_per_m2": 0.39, "asymmetry": 0.09, "Vzz_axis": "along c", "isotope": "61Ni", "quadrupole_coupling_size_MHz": 1.54, "highest_NQR_line_MHz": 0.772}, "Rh1": {"Vzz_1e21_V_per_m2": 0.65, "asymmetry": 0.55}, "Rh2": {"Vzz_1e21_V_per_m2": null}, "Rh3": {"Vzz_1e21_V_per_m2": null}}}, "ground_state": {"method": "r²SCAN", "program": "our DFT code", "energy_above_hull_meV_per_atom": 13, "magnetic_order": "none"}, "notes_on_the_results": {"notes": ["In 10²¹ V/m², Vzz comes out as −0.35 (asymmetry 0.96) at Rh2 and −0.68 (asymmetry 0.54) at Rh3. That isn't given as a value, since it changes much with the k-points.", "At Ni, a coarser mesh of k-points changes the gradient by 17%.", "By Löwdin's projections, Ni's d orbitals hold 8.91 electrons, and dxy + dx²−y² − (dxz + dyz)/2 − dz² is 0.00, with z along the axis of Vzz. These counts move charge from anions to cations, so they compare only between sites with like neighbours, and to about 0.03 electron. A positive imbalance makes Vzz more positive, but uneven p orbitals, which aren't counted, often outweigh it.", "At Y1, Y2 and Rh1, a coarser mesh of k-points may change the gradient by up to a quarter, or by 0.04 × 10²¹ V/m² where it is small.", "Where the asymmetry is near 1, Vzz's sign and axis say little."]}, "run_times": {"this_property": ["Our DFT code, r²SCAN single point with electric field gradients, 2 runs (12 atoms): 14 s (420 k-points) and 26 s (900 k-points) on 16 vCPUs (AMD EPYC).", "Our DFT code, r²SCAN single point (12 atoms, 420 k-points): 21 s on 16 vCPUs (AMD EPYC).", "Together these used 16 vCPU-minutes."]}}